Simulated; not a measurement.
{"formula": "C8H16MnN8O6", "space_group": "P2_1/c", "property": "refractive index and optical absorption", "method": {"name": "r²SCAN+rVV10 by independent particles, moved to HSE06's gap, without excitons, local fields, phonons or spin–orbit coupling", "program": "dft", "known_error": "We have no test on magnets, and in our tests on 54 other crystals with direct gaps over 1.2 eV, it missed the refractive index measured below the gap by 3% on average."}, "notes": ["In a magnet one shift for all transitions is crude, and those within an ion's own shell, which colour many such crystals, are missing.", "The onsets share the error of HSE06's gap. We have no test on such salts of divalent manganese, and in our tests on ten ionic halides without moments, to which it gave 4 to 6 eV, HSE06 was 1.1 to 2.6 eV narrower than the measured band gap.", "Coordinates of k are in the reciprocal axes of the conventional cell.", "The remaining notes are on the crystal's structure and ground state.", "Without a U, the gap in r²SCAN+rVV10 of a compound with moments on an open d shell can be several times too narrow.", "r²SCAN+rVV10 can choose the wrong magnetic order, or give one to a crystal that really has none."], "caution": "Some of these results are doubtful; see the notes after them.", "structure": {"cell": {"a": 4.907, "b": 13.444, "c": 11.771, "beta": 108.7}, "sites": [["Mn", "2a", 0, 0, 0], ["C", "4e", 0.1964, 0.1219, 0.6177], ["C", "4e", 0.3492, 0.0595, 0.5573], ["C", "4e", 0.4258, 0.538, 0.096], ["C", "4e", 0.4251, 0.0967, 0.4606], ["O", "4e", 0.1324, 0.5591, 0.3515], ["O", "4e", 0.3086, 0.595, 0.6203], ["O", "4e", 0.3302, 0.1143, 0.0168], ["N", "4e", 0.0403, 0.6703, 0.7693], ["N", "4e", 0.0195, 0.2484, 0.6771], ["N", "4e", 0.068, 0.0897, 0.6955], ["N", "4e", 0.1671, 0.2208, 0.6051], ["H", "4e", 0.0588, 0.6269, 0.3233], ["H", "4e", 0.0943, 0.511, 0.2828], ["H", "4e", 0.2441, 0.6388, 0.6742], ["H", "4e", 0.279, 0.1799, 0.0455], ["H", "4e", 0.372, 0.5671, 0.1719], ["H", "4e", 0.3636, 0.1719, 0.4291], ["H", "4e", 0.4664, 0.6233, 0.5979], ["H", "4e", 0.5148, 0.0933, 0.0754]], "relaxed_in": "r²SCAN+rVV10", "starting_structure": "a measured one from the Crystallography Open Database"}, "values": {"refractive_index_at_long_wavelengths": 1.66, "electronic_permittivity": 2.75, "refractive_index_at_589_nm": 1.69, "refractive_index_at_589_nm_by_polarisation": {"at 50° from a": 1.47, "along b": 1.76, "at 31° from c": 1.82}, "birefringence_at_long_wavelengths": 0.322, "birefringence_at_589_nm": 0.353, "abbe_number": 32, "onset_of_direct_absorption_at_1_per_μm_eV": 5.28, "onset_above_band_gap_eV": 1.23, "onset_of_direct_absorption_at_10_per_μm_eV": 5.31, "direct_absorption_at_589_nm_per_μm": 0, "efficiency_of_an_ideal_solar_cell_0.5_μm_thick_by_direct_absorption_percent": 0.0}, "ground_state": {"method": "r²SCAN+rVV10", "program": "dft", "energy_above_hull_meV_per_atom": 189, "magnetic_order": "ferromagnetic", "kind_of_order_is_decided_in_this_method": false}, "notes_on_the_results": {"notes": ["Every transition is moved up by 1.84 eV, which makes the least direct gap 4.09 eV, as in HSE06. The band gap in HSE06 is 4.04 eV, and without a phonon or the flip of a spin nothing is absorbed between the two.", "The transition across r²SCAN+rVV10's least direct gap, at the zone-boundary point k = (0.5, 0, 0), is forbidden or nearly so: its Kane energy 2|p|²/m is under 0.01 eV. The first transition at that point whose mean Kane energy is 1 eV or more lies 1.22 eV higher.", "Direct absorption that is under 1 per μm, but can still matter in a thick piece, begins at the least direct gap of 4.09 eV.", "Some polarisation reaches 1 per μm at 5.27 eV, but from 5.85 to 6.15 eV none does, and only at 6.22 eV do they all. The first polarisation lies at 30° from a and the last at 5° from a, 35° apart. In between, the strongest absorption falls back to 0.07 per μm, at 5.96 eV.", "Up to 11 eV, the mean ε₂, smoothed by 0.1 eV, has 5 peaks, of which the lowest in energy and the most prominent are 6.1 at 5.5 eV, 1.7 at 6.3 eV, 2.9 at 6.9 eV and 2.3 at 8.7 eV.", "A weaker band lies below the main absorption, and the onset at 1 per μm may be either's.", "The remaining notes are on the crystal's structure and ground state.", "Its volume ends 5% smaller than in the measured structure from which it began. The calculation leaves out thermal and zero-point expansion.", "The magnetic order is undecided, since the lowest states are too close to rank with confidence."]}, "run_times": {"this_property": ["HSE06 single point with band energies (78 atoms, 12 k-points, bands at 6 k-points, spin-polarised): 94 s on 32 vCPUs (Intel Xeon).", "r²SCAN+rVV10 single point with independent-particle optics (78 atoms, 56 k-points, 336 bands, k·p interpolation between the k-points, spin-polarised): 2.4 min on 16 vCPUs (AMD EPYC).", "r²SCAN+rVV10 single point with independent-particle optics (78 atoms, 56 k-points, 1 k-point for the optics, 110 empty bands, spin-polarised): 5.0 min on 16 vCPUs (Intel Xeon).", "Together these used 2.8 vCPU-hours."]}}